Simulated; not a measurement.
{"title": "Diffusion of Ru through HfC, by C vacancies", "series": ["Guests in HfC, on the C site", "Ru in conducting carbides, on a non-metal's site"], "method": "Plane-wave PAW DFT in our DFT code, in a neutral periodic cell of the ideal crystal, of fixed size, at 0 K, with no zero-point energy or spin–orbit coupling. The learned potential PET-OMat-S 1.0 proposed starting structures, and gives none of the values. r²SCAN relaxed them with quicker settings: a 2×2×2 k-mesh, a smearing of 0.2 eV, coarser grids, larger cores for a host's late metals, and plane waves that fade out around 390 eV. r²SCAN's energies are single points at those structures, on a 5×5×5 mesh (interpolated from a coarser one) with that cutoff at 450 eV and a search for lower electronic and magnetic states, and are extrapolated from a smearing of 0.1 eV to none. PBEsol, RPBE and optB86b-vdW gave single points on the coarse mesh, with spin only where r²SCAN has moments and with those structures stretched to each one's own lattice, and take r²SCAN's correction for the mesh. HSE06 did likewise at r²SCAN's lattice, for r²SCAN's lowest form and highest saddle alone, though a hybrid on so coarse a mesh is unreliable in a conductor.", "search": "The potential found 9 forms and tried 53 paths between them. r²SCAN then made 11 relaxations, screened the saddles that could matter by single points, and made 6 climbing-image elastic bands, from bent starts. No saddle's vibrations were calculated. The search allows one vacancy, within 6.0 Å of the guest, and at most one host atom on a wrong site, so it leaves out clusters of vacancies. This is diffusion through the perfect lattice, while in a real film grain boundaries are often much faster.", "definitions": "The migration barrier is the highest saddle of the lowest path found on which the guest can travel without end, over the defect's lowest form. The pair has to travel as a whole, so the vacancy must also get round the guest, or leave it and come back. A binding energy is positive where the two attract. The activation energies are the highest saddle over the lone guest on its site, with and without the cost of making the vacancy, and hold at low temperature while few guests are paired. But where a vacancy costs less than the binding energy, most guests on these sites are paired in equilibrium, so the one with equilibrium vacancies counts from the pair, and equals the migration barrier. Clusters aren't allowed for. A guest that prefers another sort of site has to pay that difference too. A removed host atom goes to a reservoir at either of two limits. Each is where the host meets that pure element (hexagonal close-packed Hf; diamond) or, if that comes first, where the other element's vacancies cost nothing. Each method has its own limits, which are named as in r²SCAN. These are outer bounds, which ignore antisites, the host's other compounds and any that the guest would form. A relaxation volume is by how much the defect would swell a free crystal, and directions are on the conventional cell's three axes.", "known_errors": "Against measurements, the main method's activation energies with equilibrium vacancies, taken at a pure element's chemical potential or midway between the two and not at these records' narrower limits, were 51% off on average (2.25 eV, and at worst 101% too high, for Mo in MoSi₂) for 10 cases in TiC, ZrC, NbC, NiAl, MoSi₂, TiSi₂, CoSi₂ and TiN, and 9 were too high. That misses our mark for the values. The other functionals erred alike. The cell's size and the search's limits explain a part. The rest, which wasn't tested, is probably that real samples are off stoichiometry, and diffuse by clusters of defects or along boundaries. So diffusion in a real film may be many decades faster. The barrier wasn't checked apart from the other terms. In tests, a final mesh 1.6 times as dense moved 9 barriers by 0.01 eV on average (0.4% of their size, and 0.03 eV at most), and 21 vacancies' formation energies by 0.03 eV on average (1.4% of their size, and 0.13 eV at most). Cells of twice the size moved 14 barriers by 0.09 eV on average (3.0% of their size, and 0.39 eV at most), and 12 vacancies' formation energies by 0.07 eV on average (2.3% of their size, and 0.29 eV at most). VASP in our DFT code's place moved 7 barriers by 0.01 eV on average (0.3% of their size, and 0.02 eV at most), and 4 vacancies' formation energies by 0.01 eV on average (0.3% of their size, and 0.02 eV at most). The search can miss a lower path or form. Of 53 routes that a test searched again, twice as hard and with other potentials, 4 ended with a saddle or a resting form over 0.1 eV lower, and 2 with one that much higher, by up to 23% of the barrier. Binding energies are less sure in proportion. The denser mesh moved 7 of them by 0.03 eV on average (9% of their size, and 0.06 eV at most), and the larger cells moved 10 by 0.04 eV (10%, and 0.14 eV at most).", "host": {"name": "HfC", "structure": "rock salt", "space_group": "Fm-3m (225)", "r²SCAN lattice constants, Å": [4.641, 4.641, 4.641], "r²SCAN bulk modulus, GPa": 245, "supercell": "128 sites, at least 13.13 Å from their images", "formation energy, eV per atom": {"r²SCAN": -1.14, "PBEsol": -1.0, "RPBE": -0.97, "optB86b-vdW": -1.05}, "r²SCAN mean Bader charges, e": {"Hf": 2.07, "C": -2.07}, "r²SCAN chemical potentials, in eV from the pure elements'": {"Hf-rich (where C vacancies cost nothing)": {"Hf": -0.84, "C": -1.44}, "C-rich": {"Hf": -2.28, "C": 0.0}}}, "values": {"migration barrier, eV": {"r²SCAN": 2.84, "PBEsol": 2.58, "RPBE": 2.49, "optB86b-vdW": 2.7, "HSE06": 2.65}, "vacancy's formation energy, eV": {"against pure C": {"r²SCAN": 1.44, "PBEsol": 1.22, "RPBE": 1.12, "optB86b-vdW": 1.42}, "Hf-rich (where C vacancies cost nothing)": {"r²SCAN": 0.0, "PBEsol": 0.0, "RPBE": 0.0, "optB86b-vdW": 0.0}, "C-rich": {"r²SCAN": 1.44, "PBEsol": 1.22, "RPBE": 1.12, "optB86b-vdW": 1.42}}, "activation energy with equilibrium vacancies, eV": {"Hf-rich (where C vacancies cost nothing)": {"r²SCAN": 2.84, "PBEsol": 2.58, "RPBE": 2.49, "optB86b-vdW": 2.7}, "C-rich": {"r²SCAN": 3.74, "PBEsol": 3.22, "RPBE": 3.08, "optB86b-vdW": 3.58}}, "binding energy of the lowest pair, eV": {"r²SCAN": 0.55, "PBEsol": 0.57, "RPBE": 0.53, "optB86b-vdW": 0.54}, "activation energy at a fixed concentration of vacancies, eV": {"r²SCAN": 2.3, "PBEsol": 2.01, "RPBE": 1.96, "optB86b-vdW": 2.17}, "r²SCAN binding energy of a pair 5.68 Å apart, partly with the quicker settings, eV": 0.13, "the path's highest hop that moves the guest": {"in which": "the guest moves 2.38 Å", "its top over the lowest pair, eV": {"r²SCAN": 0.42, "PBEsol": 0.41, "RPBE": 0.41, "optB86b-vdW": 0.47}}, "directions": "That barrier is for travel in all three dimensions.", "agreement": "r²SCAN, PBEsol, RPBE and optB86b-vdW put the migration barrier from 2.49 to 2.84 eV, a spread of 12% of r²SCAN's value."}, "rates": {"about": "Each is log₁₀ of a rate in s⁻¹, as ν exp(−E/kT) with that functional's energy. ν is 16 THz, the frequency in a sine-shaped well of the limiting hop's r²SCAN height, length and mass. That leaves out the entropy and the number of equivalent hops, which can add two or more decades, and an error of 0.1 eV is 0.75 decades at 400 °C.", "one pair's passages over the highest saddle": {"100 °C": {"r²SCAN": -25.2, "PBEsol": -21.6, "RPBE": -20.4, "optB86b-vdW": -23.3}, "400 °C": {"r²SCAN": -8.1, "PBEsol": -6.1, "RPBE": -5.4, "optB86b-vdW": -7.0}, "800 °C": {"r²SCAN": -0.1, "PBEsol": 1.1, "RPBE": 1.5, "optB86b-vdW": 0.5}}}, "the lowest form, in r²SCAN": {"form": "The guest is on a site of C, 0.65 Å from its centre. Empty site: C (2.8 Å from the guest).", "guest's nearest atoms' distances, Å": {"Hf": [2.34, 2.34, 2.35, 2.77, 2.77, 2.77], "C": [2.69, 2.7]}, "guest's Bader charge, e": -1.52, "guest's Bader volume, Å³": 20.6, "guest's moment, μB": 0.0, "relaxation volume, Å³": 15.6, "atoms around the guest (x y z from it, Å)": "Hf 0.52 -0.55 2.22; Hf 0.52 2.22 -0.55; Hf -2.24 -0.49 -0.49; C -1.86 -0.38 1.91; C -1.86 1.91 -0.38; Hf 0.39 -2.72 -0.35; Hf 0.39 -0.35 -2.72; Hf 2.73 -0.35 -0.35; Hf -1.99 1.90 1.90; C -1.97 -2.72 -0.38; C -1.97 -0.38 -2.72; C 0.42 -2.72 2.01; C 0.42 2.01 -2.72; C 2.75 -0.37 2.00; C 2.75 2.00 -0.37"}, "the highest saddle, in r²SCAN": {"on a hop in which": "an atom of C moves 2.1 Å", "that atom's nearest atoms' distances, Å": {"Ru": [2.0], "Hf": [2.15, 2.18, 2.2, 2.48], "C": [2.21]}, "guest's nearest atoms' distances, Å": {"C": [2.0], "Hf": [2.44, 2.46, 2.5, 2.59]}, "guest's Bader charge, e": -1.03, "guest's Bader volume, Å³": 17.8, "guest's moment, μB": 0.0, "relaxation volume, Å³": 20.9, "atoms around the guest (x y z from it, Å)": "C -1.21 1.18 1.07; Hf 0.16 -0.12 -2.43; Hf 0.35 2.43 0.15; Hf -2.46 -0.36 0.19; Hf 0.12 -2.58 0.25; Hf 2.59 -0.09 0.25; Hf 0.16 -0.23 2.59; C -2.18 -0.12 -2.11; C 0.15 2.21 -2.11; C 0.14 -2.43 -2.14; C 2.45 -0.11 -2.14; C -2.21 -0.14 2.53; C -2.23 -2.52 0.20; C 2.52 2.24 0.22; C 2.47 -2.46 0.21"}, "path": {"about": "Energies here are r²SCAN's with the quicker settings, over form A, which is the lowest with the final ones. These hops can be repeated without end, and each round advances the guest by 1.64 Å along [1 1 0] on average.", "forms": {"A": {"energy, eV": 0.0, "form": "The guest is on a site of C, 0.65 Å from its centre. Empty site: C (2.8 Å from the guest)."}, "B": {"energy, eV": 2.16, "form": "The guest is on a site of C, 0.07 Å from its centre. Empty or shared sites: C (3.3 Å from the guest), C (3.3 Å from the guest). An atom of C (2.0 Å from the guest) lies off the sites, 1.5 Å from an atom of C."}}, "hops": [{"from": "A", "to": "B", "in which": "an atom of C moves 2.1 Å", "top, eV": 2.81}, {"from": "B", "to": "A", "in which": "an atom of C moves 2.1 Å", "top, eV": 2.81}, {"from": "A", "to": "A", "in which": "the guest moves 2.38 Å", "top, eV": 0.41}]}, "run_times": ["r²SCAN relaxation of the perfect supercell, in our DFT code (128 atoms): 133 s on 16 vCPUs (AMD EPYC).", "r²SCAN single points at the full cutoff, on the fine mesh with a search for lower electronic states, and on the coarse mesh, in our DFT code, 6 runs (127 to 128 atoms): 469 to 1,245 s each on 32 vCPUs (AMD EPYC, Intel Xeon).", "single points in PBEsol, RPBE, optB86b-vdW, in our DFT code, 4 runs (127 to 128 atoms): 203 to 1,531 s each on 8 vCPUs (AMD EPYC, Intel Xeon).", "relaxations of a reference crystal or molecule in each functional, in our DFT code, 8 runs (2 to 8 atoms): 5 to 24 s each on 8 vCPUs (AMD EPYC).", "a search for forms and paths with the learned potential PET-OMat-S 1.0, which only proposes structures (127 atoms): 874 s on 8 vCPUs (AMD EPYC).", "a stretch of the search for the lowest path, which is many r²SCAN relaxations and elastic bands, in our DFT code, 3 runs (127 atoms): 3 to 3,533 s each on 16 vCPUs (AMD EPYC).", "single points in HSE06, in our DFT code (127 atoms): 72 s on one H200.", "a search for single sites' forms with the learned potential PET-OMat-S 1.0, which only proposes structures, 2 runs (127 to 128 atoms): 76 to 535 s each on 4 vCPUs (AMD EPYC, Intel Xeon).", "r²SCAN relaxations of one site, in our DFT code, 2 runs (127 to 128 atoms): 105 to 758 s each on 8 vCPUs (AMD EPYC)."]}